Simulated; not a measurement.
{"formula": "LaTa2Fe3", "space_group": "P4/mmm", "property": "relaxed structure and formation energy", "method": {"name": "r²SCAN", "program": "dft", "known_error": "On magnetic metals in our tests, it missed measured formation enthalpies by 0.08 eV per atom and volumes by 2% on average. Its competing phases and elements may have used any of our builds. Put on one zero, their energies agreed within 0.13 meV per atom in nine of ten, but about one magnetic run in fifty ended in another state."}, "notes": ["The values with spin–orbit coupling rest on a further run, with no atom moved and the spins started along c. All the others leave it out.", "The hull is built from a list of measured and predicted phases of these elements, in the same method. Most of those were relaxed by a learned potential and then loosely by DFT, which in a few left the potential's cell as it was.", "In our tests the cohesive energies of 22 transition metals missed by 0.4 eV per atom on average, and a compound carries its elements' errors in proportion.", "The states at the Fermi level are averaged over about 0.1 eV.", "A label such as Fe1 counts that element's sites, in the structure's order.", "Our list of phases has no other structure of this formula, so none was compared.", "r²SCAN puts the magnetic metals Cr, Fe and Co too low in energy beside many of their compounds, so one that has been made can seem unstable, most of all where that element is among its competing phases. In our tests, the formation energies of CoSb, Co₂P, Zr₂Co, HfCo₂, FeGe, FeSi and Cr₃Si lay about 0.1 to 0.2 eV per atom above measured ones, but those of Pt's alloys with Cr or Fe (CrPt₃, FePt, FePt₃ and Fe₃Pt) lay about as far below.", "r²SCAN can give a metal moments that are too large, or that the real one lacks, and can choose the wrong order."], "structure": {"cell": {"a": 3.133, "c": 10.148}, "sites": [["La", "1a", 0, 0, 0], ["Ta", "2g", 0, 0, 0.3493], ["Fe", "1d", 0.5, 0.5, 0.5], ["Fe", "2h", 0.5, 0.5, 0.2201]], "relaxed_in": "r²SCAN", "before_relaxation": {"source": "a guess, made by putting other elements into a known structure and scaling its cell", "space_group": "P4/mmm", "cell": {"a": 3.098, "c": 10.167}, "sites": [["La", "1a", 0, 0, 0], ["Ta", "2g", 0, 0, 0.3401], ["Fe", "1d", 0.5, 0.5, 0.5], ["Fe", "2h", 0.5, 0.5, 0.2037]]}}, "values": {"formation_energy_eV_per_atom": 0.151, "energy_above_hull_meV_per_atom": 225, "cohesive_energy_eV_per_atom": 5.49, "band_gap_eV": 0.0, "states_at_fermi_level_per_eV_per_atom": 0.67, "unenhanced_sommerfeld_coefficient_mJ_per_K2_per_mol_of_atoms": 1.58, "density_g_per_cm3": 11.14, "volume_Å3_per_atom": 16.6, "magnetic_order": "ferrimagnetic", "kind_of_order_is_decided_in_this_method": true, "net_moment_μB_per_formula_unit": 1.53, "formation_energy_with_spin_orbit_eV_per_atom": 0.143, "band_gap_with_spin_orbit_eV": 0.0, "states_at_fermi_level_with_spin_orbit_per_eV_per_atom": 0.69, "dimensions_of_bonding": 3, "is_polar": false, "nearest_neighbours_Å": {"Ta–Fe": 2.57, "La–La": 3.13}, "neighbours": {"La": "4 La at 3.13 Å, 8 Fe at 3.15 Å and 2 Ta at 3.54 Å", "Ta": "8 Fe (4 at 2.57 and 4 at 2.69 Å), 5 Ta (1 at 3.06 and 4 at 3.13 Å) and 1 La at 3.54 Å", "Fe1": "8 Ta at 2.69 Å and 6 Fe (2 at 2.84 and 4 at 3.13 Å)", "Fe2": "4 Ta at 2.57 Å, 5 Fe (1 at 2.84 and 4 at 3.13 Å) and 4 La at 3.15 Å"}, "lowest_mixture_of_other_formulas": [{"formula": "Ta6Fe7", "space_group": "R-3m", "share_of_atoms": 0.433, "formation_energy_eV_per_atom": -0.094, "structure_is_from": "the Materials Project"}, {"formula": "TaFe2", "space_group": "P6_3/mmc", "share_of_atoms": 0.4, "formation_energy_eV_per_atom": -0.083, "structure_is_from": "the Materials Project"}, {"formula": "La", "share_of_atoms": 0.167}], "energy_above_that_mixture_meV_per_atom": 225}, "notes_on_the_results": {"notes": ["DFT reaches this structure both by itself and after a learned potential has taken the relaxation's first steps. No distortion of lower symmetry was looked for, except any that an order of spins or orbitals brings, so the crystal may be unstable against one.", "The formation energy is relative to double hcp La, bcc Ta and ferromagnetic bcc Fe."]}, "run_times": {"relaxation_and_ground_state": ["The learned potential PET-OMat, first guess at the structure, which DFT may not use (6 atoms): 12 s on 4 vCPUs (AMD EPYC).", "r²SCAN single point, 4 runs (6 atoms, spin-polarised): from 36 s (128 k-points) to 45 s (288 k-points, light settings) on 4 vCPUs (Intel Xeon), summing to 2.8 min.", "r²SCAN relaxation, 4 runs (spin-polarised): from 8 s (6 atoms, 392 k-points, 6 steps) to 51 s (12 atoms, 196 k-points, 9 steps) on 16 vCPUs (Intel Xeon), summing to 2.1 min.", "r²SCAN relaxation, 2 runs (6 atoms, 6 steps): 24 s (392 k-points) and 26 s (144 k-points, spin-polarised) on 4 vCPUs (Intel Xeon).", "r²SCAN single point, 23 runs: from 9 s (6 atoms, 324 k-points, light settings) to 57 s (12 atoms, 200 k-points, spin-polarised, light settings) on 4 vCPUs (Intel Xeon), summing to 13 min.", "r²SCAN relaxation, with its SCF unconverged (12 atoms, 243 k-points, spin-polarised, 1 step): 70 s on 16 vCPUs (Intel Xeon).", "r²SCAN relaxation (12 atoms, 243 k-points, spin-polarised, 8 steps): 4.2 min on 16 vCPUs (AMD EPYC).", "r²SCAN single point with band energies (6 atoms, 864 k-points, bands at 207 k-points, spin-polarised): 9 s on 16 vCPUs (AMD EPYC).", "r²SCAN single point with density of states (6 atoms, 243 k-points, 1,944-point k-mesh for the density of states, spin-polarised): 27 s on 4 vCPUs (Intel Xeon).", "r²SCAN+SOC single point with density of states (6 atoms, 243 k-points, 1,944-point k-mesh for the density of states): 37 s on 16 vCPUs (Intel Xeon).", "Together these used 3.3 vCPU-hours."]}}